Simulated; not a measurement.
{"formula": "CaMg30ZnO32", "space_group": "P4/mmm", "property": "relaxed structure and formation energy", "method": {"name": "r²SCAN", "program": "dft", "known_error": "On oxides and halides in our tests, it missed measured formation enthalpies by 0.07 eV per atom and volumes by 1% on average. Its competing phases and elements may have used any of our builds. Put on one zero, their energies agreed within 0.13 meV per atom in nine of ten, but about one magnetic run in fifty ended in another state."}, "notes": ["A learned potential took the relaxation's first steps, and DFT finished it. No distortion of lower symmetry was looked for, except any that an order of spins or orbitals brings, so the crystal may be unstable against one.", "The hull is built from a list of measured and predicted phases of these elements, in the same method. Most of those were relaxed by a learned potential and then loosely by DFT, which in a few left the potential's cell as it was.", "A label such as Mg1 counts that element's sites, in the structure's order.", "The formation energy is relative to fcc Ca, hcp Mg, hcp Zn and O₂ molecules.", "Our list of phases has no other structure of this formula, so none was compared.", "The relaxed crystal is itself among the listed phases, one from the Materials Project.", "The gap in r²SCAN is typically 20 to 30% too narrow, by our tests."], "caution": "Some of these results are doubtful; see the notes after them.", "values": {"formation_energy_eV_per_atom": -2.92, "energy_above_hull_meV_per_atom": 19, "cohesive_energy_eV_per_atom": 5.2, "band_gap_eV": 5.22, "density_g_per_cm3": 3.69, "volume_Å3_per_atom": 9.46, "magnetic_order": "none", "dimensions_of_bonding": 3, "is_polar": false, "nearest_neighbours_Å": {"Mg–O": 2.01, "Zn–O": 2.12, "Ca–O": 2.22}, "neighbours": {"Ca": "6 O at 2.22 Å [CaO₆ octahedron]", "Mg1, Mg2, Mg3 and Mg4": "6 O at 2.01 to 2.13 Å [MgO₆ octahedron]", "Mg5, Mg6, Mg7 and Mg8": "6 O at 2.09 to 2.14 Å [MgO₆ octahedron, angles 87 to 94°]", "Zn": "6 O (4 at 2.12 and 2 at 2.15 Å) [ZnO₆ octahedron]", "O1 and O4": "5 Mg at 2.01 to 2.14 Å and 1 Ca at 2.22 Å", "O2 and O6": "5 Mg at 2.08 to 2.12 Å and 1 Zn at 2.12 to 2.15 Å", "O3, O5, O7 and O8": "6 Mg at 2.09 to 2.13 Å"}, "shortest_distances_of_other_pairs_Å": {"Mg–Zn": 2.95, "Mg–Mg": 2.95, "Ca–Mg": 3.03}, "lowest_mixture_of_other_formulas": [{"formula": "MgO", "space_group": "Fm-3m", "share_of_atoms": 0.938, "formation_energy_eV_per_atom": -2.973, "structure_is_from": "the Materials Project"}, {"formula": "CaO", "space_group": "Fm-3m", "share_of_atoms": 0.031, "formation_energy_eV_per_atom": -3.219, "structure_is_from": "the Materials Project"}, {"formula": "ZnO", "space_group": "P6_3mc", "share_of_atoms": 0.031, "formation_energy_eV_per_atom": -1.636, "structure_is_from": "the Materials Project"}], "energy_above_that_mixture_meV_per_atom": 19}, "structure": {"cell": {"a": 8.459, "c": 8.461}, "sites": [["Ca", "1a", 0, 0, 0], ["Mg", "1b", 0, 0, 0.5], ["Mg", "1d", 0.5, 0.5, 0.5], ["Mg", "2e", 0, 0.5, 0.5], ["Mg", "2f", 0, 0.5, 0], ["Mg", "4j", 0.2531, 0.2531, 0], ["Mg", "4k", 0.2504, 0.2504, 0.5], ["Mg", "8s", 0.2531, 0, 0.253], ["Mg", "8t", 0.2504, 0.5, 0.2503], ["Zn", "1c", 0.5, 0.5, 0], ["O", "2g", 0, 0, 0.2626], ["O", "2h", 0.5, 0.5, 0.2537], ["O", "4i", 0, 0.5, 0.2523], ["O", "4l", 0.2625, 0, 0], ["O", "4m", 0.2521, 0, 0.5], ["O", "4n", 0.2494, 0.5, 0], ["O", "4o", 0.2504, 0.5, 0.5], ["O", "8r", 0.2502, 0.2502, 0.2497]], "relaxed_in": "r²SCAN", "before_relaxation": {"source": "a calculated one from the Materials Project", "space_group": "P4/mmm", "cell": {"a": 8.563, "c": 8.565}, "sites": [["Ca", "1a", 0, 0, 0], ["Mg", "1b", 0, 0, 0.5], ["Mg", "1d", 0.5, 0.5, 0.5], ["Mg", "2e", 0, 0.5, 0.5], ["Mg", "2f", 0, 0.5, 0], ["Mg", "4j", 0.253, 0.253, 0], ["Mg", "4k", 0.2503, 0.2503, 0.5], ["Mg", "8s", 0.2531, 0, 0.2529], ["Mg", "8t", 0.2502, 0.5, 0.2502], ["Zn", "1c", 0.5, 0.5, 0], ["O", "2g", 0, 0, 0.2624], ["O", "2h", 0.5, 0.5, 0.2539], ["O", "4i", 0, 0.5, 0.2524], ["O", "4l", 0.2623, 0, 0], ["O", "4m", 0.2522, 0, 0.5], ["O", "4n", 0.2489, 0.5, 0], ["O", "4o", 0.2502, 0.5, 0.5], ["O", "8r", 0.2501, 0.2501, 0.2496]]}}, "notes_on_the_results": {"notes": ["Through its 6 O, Ca shares edges with 12 Mg, and corners with 6 Mg. Through its 6 O, each Mg shares edges with 0 to 1 Ca, 10 to 12 Mg and 0 to 1 Zn, and corners with 0 to 2 Ca, 2 to 6 Mg (Mg–O–Mg 176 to 180°) and 0 to 2 Zn. Through its 6 O, Zn shares edges with 12 Mg, and corners with 6 Mg.", "No moments survive from a start with parallel spins.", "Whether the band gap is direct is left open, since the calculated cell is nearly 32 copies of a smaller one, whose bands it folds together."]}, "run_times": {"relaxation_and_ground_state": ["The learned potential PET-MAD, first guess at the structure, which DFT may not use (64 atoms): 26 s on 4 vCPUs (AMD EPYC).", "r²SCAN single point, 2 runs (64 atoms): 16 s (3×3×3 k-mesh, spin-polarised) and 20 s (5×5×5 k-mesh) on 16 vCPUs (AMD EPYC).", "r²SCAN relaxation (64 atoms, 3×3×3 k-mesh, 4 steps): 14 s on 16 vCPUs (AMD EPYC).", "r²SCAN single point with band energies, 2 runs (64 atoms, 3×3×3 k-mesh): 29 s (bands at 40 k-points) and 34 s (bands at 52 k-points) on 16 vCPUs (AMD EPYC).", "Together these used 32 vCPU-minutes."]}}